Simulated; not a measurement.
{"formula": "Lu2TiO5", "space_group": "C2/c", "property": "refractive index and optical absorption", "method": {"name": "r²SCAN by independent particles, moved to HSE06's gap, without excitons, local fields, phonons or spin–orbit coupling", "program": "dft", "known_error": "In our tests on 54 crystals with direct gaps over 1.2 eV, it missed the refractive index measured below the gap by 3% on average, while Abbe numbers were about a quarter too high, and absorption near the edge was often only half the measured."}, "notes": ["r²SCAN puts lutetium's filled 4f level too high, so it may form the valence top here or mix into it, where a real crystal's doesn't.", "The onsets share the error of HSE06's gap. In our tests on 35 oxides of early transition metals to which it gave over 4 eV, HSE06's gap was always wider than the measured one, mostly an edge of absorption, by 1.0 eV on average.", "The remaining notes are on the crystal's structure and ground state.", "In a wide-gap oxide of Ti, V, Nb, Ta, Mo or W, the gap in r²SCAN is typically 0 to 15% below the measured edge of absorption, by our tests."], "caution": "The crystal's structure or ground state is in some doubt; see the notes after the results.", "structure": {"cell": {"a": 11.428, "b": 5.192, "c": 7.387, "beta": 113.73}, "sites": [["Lu", "8f", 0.1395, 0.489, 0.2552], ["Ti", "4a", 0, 0, 0], ["O", "4e", 0, 0.169, 0.25], ["O", "8f", 0.0741, 0.3188, 0.9584], ["O", "8f", 0.1704, 0.1501, 0.6405]], "relaxed_in": "r²SCAN", "starting_structure": "a calculated one from the Alexandria database"}, "values": {"refractive_index_at_long_wavelengths": 2.08, "electronic_permittivity": 4.32, "refractive_index_at_589_nm": 2.13, "refractive_index_at_589_nm_by_polarisation": {"perpendicular to the ab plane": 2.08, "along a": 2.14, "along b": 2.17}, "birefringence_at_long_wavelengths": 0.081, "birefringence_at_589_nm": 0.087, "abbe_number": 30, "onset_of_direct_absorption_at_1_per_μm_eV": 4.89, "onset_above_band_gap_eV": 0.22, "onset_of_direct_absorption_at_10_per_μm_eV": 5.03, "direct_absorption_at_589_nm_per_μm": 0, "efficiency_of_an_ideal_solar_cell_0.5_μm_thick_by_direct_absorption_percent": 0.0}, "ground_state": {"method": "r²SCAN", "program": "dft", "energy_above_hull_meV_per_atom": 65, "magnetic_order": "none"}, "notes_on_the_results": {"notes": ["Every transition is moved up by 1.41 eV, which makes the least direct gap 4.82 eV, as in HSE06. The band gap in HSE06 is 4.67 eV, and without phonons nothing is absorbed between the two.", "The transition across r²SCAN's least direct gap, at Γ, is forbidden or nearly so: its Kane energy 2|p|²/m is under 0.01 eV. The first transition at that point whose mean Kane energy is 1 eV or more lies 2.26 eV higher.", "The polarisations' onsets lie close together: their spread, from where one reaches 1 per μm to where all do, is 0.07 eV.", "Up to 12 eV, the mean ε₂, smoothed, has peaks of 5.0 at 5.6 eV and 5.2 at 9.8 eV.", "The remaining notes are on the crystal's structure and ground state.", "The crystal lies 65 meV per atom above another structure of this formula, one from the Materials Project in space group Pnma."]}, "run_times": {"this_property": ["HSE06 single point with band energies (16 atoms, 30 k-points, bands at 6 k-points): 35 s on 16 vCPUs (AMD EPYC).", "r²SCAN single point with independent-particle optics, 2 runs (16 atoms, 100 k-points): 51 s (1 k-point for the optics, 55 empty bands) and 13 min (76 empty bands) on 4 vCPUs (AMD EPYC).", "Together these used 66 vCPU-minutes."]}}